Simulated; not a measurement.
{"formula": "LaCoGeSi2", "space_group": "I4mm", "property": "relaxed structure and formation energy", "method": {"name": "r²SCAN", "program": "dft", "known_error": "On alloys and other crystals with few anions or none in our tests, it missed measured formation enthalpies by 0.05 eV per atom and volumes by 1.5% on average. Its competing phases and elements may have used any of our builds. Put on one zero, their energies agreed within 0.13 meV per atom in nine of ten, but about one magnetic run in fifty ended in another state."}, "notes": ["A learned potential took the relaxation's first steps, and DFT finished it. No distortion of lower symmetry was looked for, except any that an order of spins or orbitals brings, so the crystal may be unstable against one.", "The hull is built from a list of measured and predicted phases of these elements, in the same method. Most of those were relaxed by a learned potential and then loosely by DFT, which in a few left the potential's cell as it was.", "In our tests the cohesive energies of 22 transition metals missed by 0.4 eV per atom on average, and a compound carries its elements' errors in proportion.", "The states at the Fermi level are averaged over about 0.1 eV.", "Our list of phases has no other structure of this formula, so none was compared.", "r²SCAN puts the magnetic metals Cr, Fe and Co too low in energy beside many of their compounds, so one that has been made can seem unstable, most of all where that element is among its competing phases. In our tests, the formation energies of CoSb, Co₂P, Zr₂Co, HfCo₂, FeGe, FeSi and Cr₃Si lay about 0.1 to 0.2 eV per atom above measured ones, but those of Pt's alloys with Cr or Fe (CrPt₃, FePt, FePt₃ and Fe₃Pt) lay about as far below."], "values": {"formation_energy_eV_per_atom": -0.602, "energy_above_hull_meV_per_atom": 44, "cohesive_energy_eV_per_atom": 4.98, "band_gap_eV": 0.0, "states_at_fermi_level_per_eV_per_atom": 0.36, "unenhanced_sommerfeld_coefficient_mJ_per_K2_per_mol_of_atoms": 0.85, "density_g_per_cm3": 6.26, "volume_Å3_per_atom": 17.33, "magnetic_order": "none", "dimensions_of_bonding": 3, "is_polar": true, "nearest_neighbours_Å": {"Co–Si": 2.28, "Co–Ge": 2.35, "La–Ge": 3.06}, "neighbours": {"La": "4 Ge at 3.06 Å, 8 Si (4 at 3.18 and 4 at 3.27 Å) and 5 Co (1 at 3.27 and 4 at 3.39 Å)", "Co": "4 Si at 2.28 Å, 1 Ge at 2.35 Å and 5 La (1 at 3.27 and 4 at 3.39 Å)", "Ge": "1 Co at 2.35 Å, 4 Si at 2.68 Å and 4 La at 3.06 Å", "Si": "2 Co at 2.28 Å (134° apart), 2 Ge at 2.68 Å, 4 Si at 2.97 Å and 4 La (2 at 3.18 and 2 at 3.27 Å)"}, "lowest_mixture_of_other_formulas": [{"formula": "LaCoSi3", "space_group": "I4mm", "share_of_atoms": 0.4, "formation_energy_eV_per_atom": -0.62, "structure_is_from": "the Materials Project"}, {"formula": "La3Ge5", "space_group": "Fdd2", "share_of_atoms": 0.32, "formation_energy_eV_per_atom": -0.855, "structure_is_from": "the Materials Project"}, {"formula": "CoSi", "space_group": "P2_13", "share_of_atoms": 0.16, "formation_energy_eV_per_atom": -0.479, "structure_is_from": "the Materials Project"}, {"formula": "CoSi2", "space_group": "Fm-3m", "share_of_atoms": 0.12, "formation_energy_eV_per_atom": -0.401, "structure_is_from": "the Materials Project"}], "energy_above_that_mixture_meV_per_atom": 44}, "structure": {"cell": {"a": 4.207, "c": 9.795}, "sites": [["La", "2a", 0, 0, 0], ["Co", "2a", 0, 0, 0.334], ["Ge", "2a", 0, 0, 0.5742], ["Si", "4b", 0, 0.5, 0.244]], "relaxed_in": "r²SCAN", "before_relaxation": {"source": "a calculated one from the Open Quantum Materials Database", "space_group": "I4mm", "cell": {"a": 4.222, "c": 9.781}, "sites": [["La", "2a", 0, 0, 0], ["Co", "2a", 0, 0, 0.3362], ["Ge", "2a", 0, 0, 0.5769], ["Si", "4b", 0, 0.5, 0.2454]]}}, "notes_on_the_results": {"notes": ["The formation energy is relative to double hcp La, ferromagnetic fcc Co (lower in r²SCAN than its usual form), diamond Ge and diamond Si.", "No lower state came from starting with parallel or opposed spins."]}, "run_times": {"relaxation_and_ground_state": ["The learned potential PET-OMat, first guess at the structure, which DFT may not use (5 atoms): 12 s on 4 vCPUs (AMD EPYC).", "r²SCAN single point, 11 runs: from 7 s (5 atoms, 400 k-points, light settings) to 22 s (10 atoms, 216 k-points, spin-polarised, light settings) on 4 vCPUs, summing to 2.0 min.", "r²SCAN single point (10 atoms, 256 k-points, spin-polarised, light settings): 10 s on 16 vCPUs (AMD EPYC).", "r²SCAN relaxation (5 atoms, 512 k-points, 5 steps): 19 s on 4 vCPUs (Intel Xeon).", "r²SCAN single point with band energies (5 atoms, 512 k-points, bands at 284 k-points): 20 s on 4 vCPUs (AMD EPYC).", "Together these used 14 vCPU-minutes."]}}